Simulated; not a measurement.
{"formula": "KPtS2O9", "space_group": "P-1", "property": "orbital make-up of the electronic states", "method": {"name": "r²SCAN, with Löwdin's projections of the states", "program": "our DFT code", "known_error": "In our tests on 61 crystals, our DFT code and VASP agreed within 0.05 eV on a centre and 1 point on a share nine times in ten, but another choice of orbitals often changes a share by 10 to 60% of itself, and typically moves a centre by 0.1 eV, or by 0.3 for an early metal's d and 0.7 for a metal's p."}, "notes": ["Our DFT code projects the states on free atoms' orbitals, made orthogonal by Löwdin's method, and our own script averages over energy, so counts and shares are approximate.", "A shell's centre is the mean energy of the middle 80% of its filled states, over all its element's atoms, and its marks are the means around their 10% and 90% points. Its count includes its share of the bonds, so a formally empty shell has one too.", "What a shell has below the lowest energy that is counted, as in the 2s bands of N, O and F, is left out, so its count can be short.", "Energies are from the Fermi level, and states are counted down to −12 eV, or −17 for K 3p. A shell may have gaps between its marks, so its centre is a mean and needn't be a level. Weight in a distant band can pull a mark far out, and the centre too.", "Densities of states are of both spins, and are converged to about 5%, except beside narrow peaks and in dips. Those at the Fermi level are averaged over about 0.1 eV, so beside a steep edge they take in its tail.", "The empty d shell of K isn't projected on, though those of Ca, Sr and Ba are. So the other atoms' figures take in part of that weight, and can read up to about a fifth higher than they would beside one of those three.", "The rest of the states lies in shells that aren't named, such as most elements' outer s, or in no orbital, as between the atoms. Most metals' empty p shells aren't projected on, so their neighbours' counts and shares take in part of that weight.", "These states are calculated without spin–orbit coupling, which would split Pt 5d.", "The remaining notes are on the crystal's structure and ground state.", "r²SCAN can give a metal moments that are too large, or that the real one lacks, and can choose the wrong order."], "caution": "The crystal's structure or ground state is in some doubt; see the notes after the results.", "structure": {"cell": {"a": 7.61, "b": 7.598, "c": 7.705, "alpha": 77.86, "beta": 63.66, "gamma": 61.48}, "sites": [["K", "2i", 0.2502, 0.4917, 0.0025], ["Pt", "2i", 0.346, 0.9922, 0.4855], ["S", "2i", 0.2672, 0.4167, 0.5366], ["S", "2i", 0.3092, 0.9615, 0.9022], ["O", "2i", 0.0949, 0.9634, 0.4373], ["O", "2i", 0.1153, 0.5757, 0.6766], ["O", "2i", 0.1573, 0.2787, 0.57], ["O", "2i", 0.1745, 0.1693, 0.9563], ["O", "2i", 0.2456, 0.9079, 0.7625], ["O", "2i", 0.306, 0.8146, 0.054], ["O", "2i", 0.3435, 0.4688, 0.3351], ["O", "2i", 0.449, 0.0764, 0.2085], ["O", "2i", 0.4636, 0.2943, 0.5959]], "relaxed_in": "r²SCAN", "starting_structure": "a calculated one from the Alexandria database"}, "values": {"filled_shells": {"K 3p": {"electrons_per_atom": 6.0, "centre_eV": -11.32, "lower_mark_eV": -11.4, "upper_mark_eV": -11.2}, "Pt 5d": {"electrons_per_atom": 7.9, "centre_eV": -3.61, "lower_mark_eV": -7.7, "upper_mark_eV": -0.7}, "S 3p": {"electrons_per_atom": 1.3, "centre_eV": -6.73, "lower_mark_eV": -9.0, "upper_mark_eV": -3.4}, "O 2p": {"electrons_per_atom": 4.7, "centre_eV": -3.8, "lower_mark_eV": -8.0, "upper_mark_eV": -1.0}}, "states_at_the_fermi_level_per_eV_per_atom": 0.22, "mean_states_per_eV_per_atom_in_ranges_from_the_fermi_level": {"−1.5 to 0 eV": 0.55, "−0.3 to 0 eV": 0.18, "0 to 0.3 eV": 0.093, "0 to 1.5 eV": 0.028}, "shares_at_the_fermi_level_percent": {"O 2p": 68, "Pt 5d": 31, "the rest": 1}, "states_at_the_fermi_level_per_eV_per_atom_of_its_element": {"Pt 5d": 0.89, "S 3p": 0.002, "O 2p": 0.22}}, "ground_state": {"method": "r²SCAN", "program": "our DFT code", "energy_above_hull_meV_per_atom": 20, "magnetic_order": "ferromagnetic", "kind_of_order_is_decided_in_this_method": false}, "notes_on_the_results": {"notes": ["Within 1.5 eV of the Fermi level the density of states, per eV and atom and averaged over about 0.1 eV, is highest (1.21) at −1.15 eV. It stays above half of that from −1.38 to −0.83 eV. Unaveraged, it is under 0.002, as in a gap or a very light band, from about +0.87 to +1.37 eV.", "The remaining notes are on the crystal's structure and ground state.", "The magnetic order is undecided, since the lowest states are too close to rank with confidence.", "The ground state's Fermi level lies about 0.9 eV below a gap of about 0.5 eV, with 1 hole between them for every 26 atoms. The crystal's O₂ or O₃ groups have unpaired electrons, which r²SCAN spreads into a band. The superoxides of K, Rb and Cs are really insulators (Kováčik et al., 2012, arXiv:1206.1423), and this crystal may well be one too."]}, "run_times": {"this_property": ["Our DFT code, r²SCAN single point with density of states, 2 runs (26 atoms, 1,100-point k-mesh for the density of states, spin-polarised): 8.6 min (180 k-points) and 15 min (576 k-points) on 16 vCPUs (Intel Xeon)."]}}